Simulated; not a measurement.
{"formula": "SmAg2In", "space_group": "Fm-3m", "property": "thermal expansion", "method": {"name": "the quasi-harmonic approximation to first order (Grüneisen's relation), by finite displacements in r²SCAN", "program": "Our DFT code for the forces and stresses, with our own scripts for the phonons and their sums", "known_error": "In our test of r²SCAN on 24 metals, mostly elements, the mean coefficient near 300 K was typically 10% from the measured one, and nine in ten were within 27%."}, "notes": ["The phonons are frozen waves at 5 special wavevectors, in supercells of up to 16 atoms, with the crystal pulled and pushed by up to 0.8%.", "The modes and the stiffness are kept as at 0 K, so above 300 K a real crystal's coefficient usually rises further than these do.", "The full quasi-harmonic approximation, which lets the crystal soften as it swells, is no surer than the first order. Here the full approximation takes each frequency as a straight line in the strain. In our test on seven cubic crystals, a fifth to a third of its rise over the first-order value came from that simplification.", "The listed modes are at the volume of 0 K, and their Grüneisen parameters are for pressure from all sides. A single mode's is less sure than a group's, above all at a low frequency.", "Left out are defects, melting and other changes of phase, and any anharmonicity beyond the modes' shift with strain.", "A mean coefficient is over the directions, and at one temperature unless a range is named. The bulk moduli are Reuss's bound. Those at 0 and 300 K are the static lattice's at those temperatures' volumes, so they have only the softening that comes from swelling. The modes are grouped by frequency, and their Grüneisen parameters are weighted by heat capacity. Those, the thermal pressures and any compliances are at the volume of 0 K with zero-point motion, and the mean coefficient is the thermal pressure over three times the modulus there.", "Wavevectors q are in the reciprocal axes of the conventional cell.", "Our tests of these vibrations against measurement had no crystal with a partly filled 4f shell in the core.", "The remaining notes are on the crystal's structure and ground state.", "Sm is calculated as trivalent, with its 4f electrons held in the core, so their moment and levels are left out. Its PAW file is pslibrary's, regenerated with an added f projector that was set by agreement with VASP."], "caution": "Some of these results are doubtful; see the notes after them.", "structure": {"cell": {"a": 7.023}, "sites": [["Sm", "4a", 0, 0, 0], ["Ag", "8c", 0.25, 0.25, 0.25], ["In", "4b", 0.5, 0.5, 0.5]], "relaxed_in": "r²SCAN", "starting_structure": "a measured one from the Crystallography Open Database"}, "values": {"mean_linear_expansion_at_300_K_1e-6_per_K": 17.6, "mean_linear_expansion_by_temperature_1e-6_per_K": {"100 K": 15.4, "200 K": 17.2, "300 K": 17.6, "400 K": 17.7, "500 K": 17.8, "700 K": 17.9, "1000 K": 18.0, "1300 K": null}, "mean_linear_expansion_from_300_to_1000_K_1e-6_per_K": 17.9, "fully_quasi_harmonic_expansion_at_300_K_1e-6_per_K": 20, "electrons_part_of_expansion_1e-6_per_K": 0.1, "mean_gruneisen_parameter_at_300_K": 2.25, "mean_frequency_by_third_of_the_modes_cm-1": {"lowest": 52, "middle": 92, "highest": 129}, "gruneisen_parameter_by_third_of_the_modes": {"lowest": 2.4, "middle": 2.2, "highest": 2.2}, "part_of_mean_expansion_by_third_of_the_modes_1e-6_per_K": {"lowest": 6.2, "middle": 5.7, "highest": 5.6}, "thermal_pressure_at_300_K_MPa_per_K": 4.3, "zero_point_swelling_percent_of_volume": 0.34, "volume_at_300_K_Å3_per_atom": 22.01, "density_at_300_K_g_per_cm3": 9.07, "static_bulk_modulus_GPa": 82, "bulk_modulus_at_0_K_GPa": 81, "bulk_modulus_at_300_K_GPa": 76, "heat_capacity_at_constant_pressure_at_300_K_J_per_K_mol_atoms": 25.6, "specific_heat_at_300_K_J_per_g_K": 0.213, "electrons_part_of_heat_capacity_J_per_K_mol_atoms": 0.2, "calculated_wavevectors": [{"at": "q = (1/4, 1/4, 1/4)", "percent_of_zone": 12.5, "modes_as_cm-1_and_gruneisen_parameter": [[30, 2.4], [30, 2.4], [57, 2.7], [78, 2.3], [78, 2.3], [78, 2.0], [103, 2.3], [108, 2.5], [108, 2.5], [131, 2.1], [134, 2.0], [134, 2.0]]}, {"at": "q = (1/2, 0, 0)", "percent_of_zone": 12.5, "modes_as_cm-1_and_gruneisen_parameter": [[35, 3.8], [35, 3.8], [68, 1.8], [68, 1.8], [68, 2.3], [88, 2.3], [98, 2.3], [107, 2.4], [107, 2.4], [125, 2.1], [140, 2.0], [140, 2.0]]}, {"at": "q = (3/4, 1/4, 1/4)", "percent_of_zone": 37.5, "modes_as_cm-1_and_gruneisen_parameter": [[37, 2.8], [42, 2.9], [61, 1.9], [77, 1.9], [78, 2.3], [86, 2.1], [97, 2.1], [104, 2.2], [109, 2.3], [130, 2.2], [138, 2.1], [141, 2.2]]}, {"at": "q = (1/2, 1/2, 0)", "percent_of_zone": 25.0, "modes_as_cm-1_and_gruneisen_parameter": [[34, 1.9], [47, 2.3], [49, 2.9], [76, 1.8], [88, 2.2], [88, 2.3], [102, 2.3], [102, 2.3], [107, 2.3], [131, 2.1], [135, 2.2], [137, 2.1]]}, {"at": "W", "percent_of_zone": 12.5, "modes_as_cm-1_and_gruneisen_parameter": [[41, 2.9], [54, 2.5], [54, 2.5], [65, 1.7], [82, 2.4], [89, 2.1], [91, 1.8], [91, 1.8], [118, 2.4], [137, 2.2], [137, 2.2], [137, 2.1]]}]}, "measured": ["Measured: volume 21.45 Å³/atom (diffraction)."], "ground_state": {"method": "r²SCAN", "program": "our DFT code", "energy_above_hull_meV_per_atom": 0, "magnetic_order_without_4f_moments": "none"}, "notes_on_the_results": {"notes": ["As a check, a set that samples the zone more coarsely (3 special wavevectors, in supercells of up to 16 atoms) gives a mean coefficient of 17.6 × 10⁻⁶/K and a mean Grüneisen parameter of 2.26, both at 300 K. Both sets were chosen from the lattice alone, since none of the learned potentials could guide the choice.", "By 1300 K its mean length has changed by over 1.7%, beyond which this first-order theory isn't trusted. At face value, and if the crystal stays solid, its mean coefficient is 18.1 × 10⁻⁶/K at 1300 K, which isn't counted as a result.", "In the coarser set of wavevectors, the Grüneisen parameters of the groups of modes differ by up to 0.03, and their mean frequencies by up to 1%.", "No mode at these wavevectors has a negative Grüneisen parameter.", "In DFT the crystal has no imaginary mode at the wavevectors that were calculated for these numbers, at the volume that it has at rest. The electrons are smeared by 0.25 eV, which can hide an instability that comes from states near the Fermi level. But in the learned potential PET-OMat, which relaxes the structure in place of DFT, the crystal has an imaginary mode of 15i cm⁻¹ at rest or under a slight strain. None of the distortions that DFT tried, which a separate search in learned potentials chose and which were frozen in with nothing relaxed, lowers its energy by as much as 0.3 meV per atom. If it has a very soft mode after all, so few wavevectors miss what that adds.", "Sm keeps one valence at every temperature here, though in some real metals that changes, and the volume with it.", "The expansion and the heat capacity lack the part of the 4f electrons that are held in the core.", "A separate calculation of its harmonic spectrum, by frozen waves, found no imaginary mode at its own wavevectors."]}, "run_times": {"this_property": ["The learned potential PET-OMat, relaxation, and quasi-harmonic phonons in supercells (4-atom unit cell): 34 s on 4 vCPUs (AMD EPYC).", "The learned potential PET-OMat, search for soft phonons and shears in small supercells, with nothing relaxed (4-atom unit cell, 11 irreducible q-points): 18 s on 4 vCPUs (AMD EPYC).", "The learned potential PET-MAD, search for soft phonons and shears in small supercells, with nothing relaxed (4-atom unit cell, 11 irreducible q-points): 23 s on 4 vCPUs (AMD EPYC).", "Our DFT code, r²SCAN single point, 11 runs: from 13 s (4 atoms, 12×12×12 k-mesh) to 40 s (8 atoms, 490 k-points) on 4 vCPUs (Intel Xeon), summing to 4.0 min.", "Our DFT code, r²SCAN single point, 25 runs: from 13 s (12 atoms, 360 k-points) to 70 s (16 atoms, 96 k-points) on 16 vCPUs (Intel Xeon), summing to 18 min.", "Together these used 5.1 vCPU-hours."]}}